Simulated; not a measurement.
{"formula": "SbTeCl", "space_group": "P3m1", "property": "Mössbauer parameters", "of": {"nucleus": "121Sb"}, "method": {"name": "r²SCAN+rVV10", "program": "dft", "known_error": "In our tests its isomer shifts missed 16 measured ones by 0.5 mm/s on average, and its quadrupole couplings missed 83 measured ones of various elements, three of them Sb's, by 10% in the median."}, "notes": ["The parameters are for atoms at rest. Velocities are for the γ ray of 37.13 keV. The coupling is eQVzz, for the ground level's tabulated quadrupole moment Q of −543 mb (Stone, IAEA, INDC(NDS)-0833, 2021).", "The isomer shift is against InSb, from the density at the nucleus by a straight line that is fitted to the measured shifts of 16 sites. In our tests that line put InSb itself at +0.47 mm/s, and not at zero. How well it ranks similar crystals hasn't been tested.", "Spin–orbit coupling is left out, which can move the gradients at and beside Sb and Te. In our tests it moved some heavy elements' by next to nothing, and Bi's in Bi₂Se₃ by over half.", "The remaining notes are on the crystal's structure and ground state.", "The gap in r²SCAN+rVV10 is typically 20 to 30% too narrow, by our tests.", "With spin–orbit coupling a gap in r²SCAN+rVV10 is usually too narrow, so it needn't be nearer the real one than the gap without."], "values": {"sites": {"Sb": {"isomer_shift_mm_per_s": -7.62, "quadrupole_coupling_mm_per_s": 0.93, "Vzz_1e21_V_per_m2": -2.13, "asymmetry": 0, "Vzz_axis": "along c"}}}, "structure": {"cell": {"a": 4.148, "c": 6.27}, "sites": [["Sb", "1a", 0, 0, 0], ["Te", "1b", "1/3", "2/3", 0.2738], ["Cl", "1c", "2/3", "1/3", 0.7315]], "relaxed_in": "r²SCAN+rVV10", "starting_structure": "a calculated one, made by putting other elements into a structure from the Materials Project or the Crystallography Open Database and relaxing it with the learned potential PET-OMat"}, "ground_state": {"method": "r²SCAN+rVV10", "program": "dft", "energy_above_hull_meV_per_atom": 4, "magnetic_order": "none"}, "notes_on_the_results": {"notes": ["By Löwdin's projections, Sb's valence shell holds 1.96 s and 2.49 p electrons, of which the p orbital along the axis of Vzz holds 0.84 electrons, and the two across it 0.83 each on average. These counts move charge from anions to cations, so they compare only between sites with like neighbours, and to about 0.03 electron. In our tests an imbalance of under 0.2 electron followed the gradient poorly. In a few test crystals an s electron was worth about −19 mm/s of shift, and a p electron +1."]}, "run_times": {"this_property": ["r²SCAN+rVV10 single point with electric field gradients (3 atoms, 450 k-points): 17 s on 4 vCPUs (Intel Xeon).", "r²SCAN+rVV10 single point (3 atoms, 450 k-points): 18 s on 4 vCPUs (Intel Xeon).", "Together these used 2.3 vCPU-minutes."]}}